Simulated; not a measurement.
{"material": "amorphous SiO₂/largely crystalline HfO₂ with an oxide layer of 50% Ti and 50% U", "family": "dipole layers between amorphous silica and largely crystalline hafnia", "design": {"dopant": "U", "codopant": "Ti", "share": 50}, "added_cations_1e14_per_cm2": {"Ti": 3.63, "U": 3.63}, "method": "Learned potentials made this structure. NEP89 quenched the two films, and PET-MAD relaxed them, and then, with every mass set to 25 u, melted the middle of the stack at 5000 K, held it at 3200 K for 4.5 ps, cooled it to 1400 K in 9 ps and then to 100 K, and relaxed it. r²SCAN at 500 eV (PAW, Γ point, dipole correction) then relaxed it for up to 12 steps, towards 0.12 eV/Å. Atoms tagged 0 stayed where the potentials put them, and those tagged 2 moved as one body. The undoped stacks' and crystalline oxides' values were calculated beforehand in the DFT code, with the same PAW files. A threshold shift is the vacuum step of a blank, which is the same stack with a layer of HfO₂, less this stack's.", "check_against_measurements": "This method missed its check: for six elements, differences between mean shifts were 0.32 V off, where 0.25 was allowed and predicting no change gives 0.44. That supports a large change's direction, and not its size. The other quantities are unchecked. Measured with Ti alone, in other stacks: about +0.25 V for 1 nm of its oxide (Maeng et al., Applied Physics Letters 96, 082905, 2010). No measured shift was compared for U.", "limits": "There is no silicon channel, gate metal or fixed charge, and the layer was put at the interface by hand. The potentials have no explicit long-range electrostatics. PET-MAD's energies favour large dipoles more than r²SCAN's do, so it probably exaggerates differences between layers. The slab's free faces can set its gap. The melt's height is fixed by an assumed volume for each oxide, which the added thickness mostly repeats.", "note": "This is one small glass. Its step scatters from glass to glass by 0.6 to 1.2 V, depending on the layer, so only the mean of many is a prediction. A state's shares are as the DFT code divides it among the atoms, and another division would give other shares.", "zero_of_the_shifts": "The blank only adds HfO₂ to HfO₂, which should shift nothing, yet its vacuum step lies 0.26 ± 0.05 V from that of the stack with no layer, for an unknown cause. So the zero of these shifts is unsure by about that much, and those from the blank were mostly more negative than the measured ones. This layer's mean shift is negative from the blank and positive from the stack with no layer, so the calculation doesn't show which way it moves a threshold.", "threshold_shift_of_all_cells_V": {"mean": -0.193, "standard_error": 0.068, "cells": 116, "mean_from_the_stack_with_no_layer": 0.072}, "r2SCAN": {"vacuum_step_hafnia_less_silica_eV": -1.34, "slab_gap_eV": 1.931, "highest_filled_state_shares": {"Si": 0.0, "O": 0.94, "Hf": 0.05, "U": 0.0, "Ti": 0.0}, "lowest_empty_state_shares": {"Si": 0.0, "O": 0.13, "Hf": 0.01, "U": 0.87, "Ti": 0.0}, "threshold_shift_V": -0.186, "largest_force_left_eV_per_angstrom": 0.076, "dopants": {"Ti": {"effective_coordination_number": 4.29, "oxygen_bond_angstrom": 1.846, "share_of_its_oxygens_on_Si": 0.57, "share_of_its_oxygens_on_Hf": 0.07}, "U": {"effective_coordination_number": 4.54, "oxygen_bond_angstrom": 2.02, "share_of_its_oxygens_on_Si": 0.15, "share_of_its_oxygens_on_Hf": 0.55}}, "Si_O_Si_bridges": 40, "oxygens_on_one_Si": 16, "O_O_bonds": 0}, "structure_from_the_learned_potentials": {"cell_angstrom": [10.5, 10.5, 30.0], "elements": "Si Si O O Si O Si O Si Si O O O O O O Si O O Si O O Si O O O O O Si O O O O Si O O Si Si O O Si O Si Si O O Si Si O O O O O O Si O O O O O O O Si O O Si O Si Si O O Si O O O Hf Hf O Hf Hf O Hf Hf O O O O O O Hf O O O O O O O O O Hf Hf O O O Hf Hf O O O Hf O O O O Hf O Hf O O Hf Hf O Hf Hf Hf Hf O O O O O Hf O Hf O O O O O Hf O O O Hf U O O O O U O O O O O Ti O O O U O Ti U O Ti O O O Ti O O O", "tags": "1010111100011110001000011011000000011001111000111010100111000110000100011122122211121221221112212221211211121222212111221211212111222211212111221111111111111111111111111111", "positions_angstrom": [[6.324, 1.579, 15.941], [3.743, 7.962, 6.297], [0.158, 5.549, 12.399], [6.683, 7.696, 8.192], [9.195, 5.653, 11.72], [1.153, 7.789, 9.649], [4.041, 0.093, 12.328], [2.701, 5.615, 9.325], [7.82, 4.75, 7.35], [2.595, 2.684, 7.627], [5.491, 1.182, 6.464], [3.547, 6.475, 12.03], [2.899, 4.108, 12.677], [2.221, 6.551, 17.13], [3.76, 4.98, 15.788], [7.615, 5.301, 8.869], [2.109, 6.927, 8.607], [10.08, 1.79, 8.463], [7.991, 6.406, 12.625], [6.416, 6.373, 9.077], [4.412, 10.348, 8.426], [3.906, 3.559, 7.946], [4.159, 0.345, 6.889], [3.435, 9.006, 12.435], [3.36, 7.337, 14.62], [9.396, 4.462, 7.187], [4.721, 0.455, 10.922], [6.796, 9.777, 9.964], [6.806, 7.455, 6.581], [1.114, 6.364, 7.475], [6.284, 1.548, 8.96], [2.072, 2.208, 9.063], [2.573, 7.153, 5.445], [4.028, 4.717, 9.067], [5.128, 5.672, 8.414], [8.624, 4.135, 11.571], [9.994, 7.925, 9.725], [6.64, 1.864, 7.395], [7.368, 5.939, 6.325], [9.716, 6.659, 16.164], [8.012, 10.049, 11.03], [0.926, 0.175, 10.305], [3.939, 7.597, 13.128], [9.496, 8.738, 6.653], [3.752, 9.564, 5.997], [1.523, 3.654, 6.953], [2.68, 6.188, 15.635], [0.698, 1.628, 9.649], [4.42, 4.232, 10.546], [0.493, 5.216, 5.257], [5.586, 0.13, 16.235], [6.892, 3.44, 7.118], [10.283, 1.742, 15.982], [9.544, 8.254, 8.214], [1.056, 6.641, 5.883], [9.408, 6.559, 10.375], [9.324, 9.137, 10.615], [5.621, 7.643, 13.126], [3.296, 7.754, 7.862], [2.926, 1.389, 6.736], [8.011, 1.134, 6.997], [0.248, 2.679, 10.796], [4.086, 4.91, 11.986], [10.473, 7.84, 5.7], [5.292, 7.533, 5.965], [9.605, 1.288, 6.969], [10.063, 10.273, 6.587], [5.544, 0.24, 9.559], [0.107, 3.94, 6.249], [7.954, 8.522, 6.11], [10.096, 2.412, 5.861], [6.417, 6.444, 12.247], [2.882, 2.651, 17.489], [0.582, 5.844, 20.977], [2.016, 4.113, 22.926], [8.736, 0.612, 24.308], [7.346, 2.3, 19.31], [4.734, 7.618, 22.732], [3.489, 0.614, 24.317], [6.15, 2.364, 23.207], [1.385, 10.404, 14.37], [2.041, 9.228, 19.592], [1.919, 2.601, 19.248], [9.986, 4.117, 22.721], [0.692, 2.516, 21.035], [9.985, 0.615, 22.725], [4.785, 2.368, 24.684], [5.915, 9.353, 21.124], [4.735, 0.618, 22.729], [0.902, 5.864, 23.207], [9.092, 1.185, 18.771], [7.342, 1.972, 17.147], [8.649, 2.336, 20.881], [9.984, 7.616, 22.722], [2.015, 7.616, 22.927], [5.821, 7.643, 18.9], [10.033, 2.367, 24.681], [7.593, 9.365, 24.731], [7.592, 5.86, 24.736], [5.75, 9.512, 17.901], [6.15, 9.364, 23.209], [1.424, 5.577, 14.805], [8.443, 4.1, 19.007], [2.342, 2.365, 24.743], [9.655, 7.726, 20.538], [9.931, 0.614, 20.567], [5.933, 3.958, 19.087], [2.343, 9.365, 24.742], [8.777, 9.476, 20.499], [3.487, 7.615, 24.319], [7.264, 0.614, 22.916], [4.735, 4.122, 22.732], [2.015, 0.615, 22.929], [3.013, 4.539, 19.673], [0.902, 2.364, 23.211], [5.948, 2.291, 21.063], [6.694, 9.755, 14.246], [5.558, 5.864, 20.982], [10.034, 9.361, 24.682], [8.738, 7.611, 24.308], [9.809, 4.135, 20.599], [7.591, 2.362, 24.73], [4.701, 0.46, 20.603], [4.704, 7.788, 20.65], [0.901, 9.364, 23.21], [1.671, 5.98, 18.993], [7.265, 4.115, 22.917], [2.612, 0.864, 12.319], [0.681, 9.34, 21.129], [1.224, 0.625, 19.301], [7.261, 7.612, 22.924], [3.487, 4.114, 24.318], [10.034, 5.862, 24.679], [8.738, 4.112, 24.306], [0.588, 4.157, 18.941], [3.014, 7.293, 19.758], [4.784, 5.865, 24.693], [3.337, 9.459, 21.124], [2.342, 5.865, 24.738], [4.636, 3.928, 20.618], [3.941, 9.826, 18.782], [8.547, 7.183, 18.67], [4.786, 9.367, 24.688], [6.148, 5.862, 23.215], [7.195, 5.794, 19.079], [7.788, 9.461, 17.625], [7.392, 1.08, 14.798], [5.041, 0.17, 13.548], [10.404, 3.183, 13.519], [9.087, 0.32, 16.809], [8.568, 9.209, 15.118], [5.224, 2.657, 15.563], [6.126, 0.616, 19.086], [2.163, 2.754, 14.75], [8.364, 1.146, 11.088], [9.383, 2.469, 11.903], [8.44, 5.913, 20.819], [0.491, 8.239, 12.684], [7.053, 5.823, 17.07], [8.135, 7.462, 16.203], [6.347, 8.192, 15.852], [0.733, 1.616, 14.448], [1.098, 9.905, 12.345], [10.196, 0.905, 12.897], [3.513, 3.2, 15.915], [0.61, 7.764, 19.123], [3.505, 2.132, 20.406], [5.586, 5.09, 12.648], [1.221, 4.482, 13.411], [10.458, 9.634, 17.115], [7.533, 9.587, 12.5], [6.246, 6.727, 10.649]]}, "structure_after_r2SCAN": {"cell_angstrom": [10.5, 10.5, 30.0], "elements": "Si Si O O Si O Si O Si Si O O O O O O Si O O Si O O Si O O O O O Si O O O O Si O O Si Si O O Si O Si Si O O Si Si O O O O O O Si O O O O O O O Si O O Si O Si Si O O Si O O O Hf Hf O Hf Hf O Hf Hf O O O O O O Hf O O O O O O O O O Hf Hf O O O Hf Hf O O O Hf O O O O Hf O Hf O O Hf Hf O Hf Hf Hf Hf O O O O O Hf O Hf O O O O O Hf O O O Hf U O O O O U O O O O O Ti O O O U O Ti U O Ti O O O Ti O O O", "tags": "1010111100011110001000011011000000011001111000111010100111000110000100011122122211121221221112212221211211121222212111221211212111222211212111221111111111111111111111111111", "positions_angstrom": [[6.426, 1.613, 15.85], [3.743, 7.962, 6.297], [0.18, 5.616, 12.384], [6.683, 7.696, 8.192], [9.211, 5.687, 11.718], [1.163, 7.795, 9.654], [4.076, 0.089, 12.324], [2.7, 5.613, 9.328], [7.82, 4.75, 7.35], [2.595, 2.684, 7.627], [5.491, 1.182, 6.464], [3.588, 6.49, 11.999], [2.928, 4.128, 12.644], [2.358, 6.574, 17.086], [3.863, 5.001, 15.703], [7.615, 5.301, 8.869], [2.109, 6.927, 8.607], [10.08, 1.79, 8.463], [8.018, 6.437, 12.638], [6.416, 6.373, 9.077], [4.412, 10.348, 8.426], [3.906, 3.559, 7.946], [4.159, 0.345, 6.889], [3.453, 9.009, 12.398], [3.422, 7.372, 14.588], [9.396, 4.462, 7.187], [4.763, 0.446, 10.923], [6.837, 9.782, 9.934], [6.806, 7.455, 6.581], [1.114, 6.364, 7.475], [6.284, 1.548, 8.96], [2.072, 2.208, 9.063], [2.573, 7.153, 5.445], [4.028, 4.717, 9.067], [5.128, 5.672, 8.414], [8.633, 4.176, 11.584], [10.008, 7.937, 9.718], [6.64, 1.864, 7.395], [7.368, 5.939, 6.325], [9.919, 6.799, 16.116], [8.047, 10.066, 11.006], [0.928, 0.224, 10.33], [3.982, 7.616, 13.089], [9.496, 8.738, 6.653], [3.752, 9.564, 5.997], [1.523, 3.654, 6.953], [2.77, 6.201, 15.585], [0.691, 1.661, 9.65], [4.456, 4.239, 10.537], [0.493, 5.216, 5.257], [5.724, 0.151, 16.168], [6.892, 3.44, 7.118], [10.382, 1.831, 15.963], [9.544, 8.254, 8.214], [1.056, 6.641, 5.883], [9.403, 6.581, 10.366], [9.377, 9.161, 10.621], [5.655, 7.676, 13.094], [3.296, 7.754, 7.862], [2.926, 1.389, 6.736], [8.011, 1.134, 6.997], [0.236, 2.749, 10.765], [4.127, 4.926, 11.97], [10.473, 7.84, 5.7], [5.292, 7.533, 5.965], [9.605, 1.288, 6.969], [10.063, 10.273, 6.587], [5.561, 0.231, 9.549], [0.107, 3.94, 6.249], [7.954, 8.522, 6.11], [10.096, 2.412, 5.861], [6.448, 6.461, 12.246], [3.026, 2.668, 17.416], [0.723, 5.881, 20.891], [2.171, 4.143, 22.848], [8.891, 0.642, 24.23], [7.473, 2.32, 19.249], [4.89, 7.647, 22.655], [3.644, 0.644, 24.24], [6.305, 2.393, 23.129], [1.359, 10.433, 14.376], [2.182, 9.259, 19.504], [2.068, 2.63, 19.179], [10.142, 4.146, 22.644], [0.847, 2.547, 20.958], [10.141, 0.645, 22.648], [4.94, 2.397, 24.606], [6.056, 9.38, 21.042], [4.89, 0.648, 22.652], [1.058, 5.894, 23.13], [9.199, 1.187, 18.682], [7.427, 2.021, 17.068], [8.801, 2.342, 20.805], [10.139, 7.645, 22.645], [2.17, 7.646, 22.85], [5.974, 7.66, 18.833], [10.188, 2.396, 24.604], [7.748, 9.395, 24.654], [7.748, 5.89, 24.659], [5.877, 9.521, 17.829], [6.305, 9.394, 23.132], [1.5, 5.593, 14.777], [8.579, 4.112, 18.959], [2.498, 2.394, 24.665], [9.818, 7.766, 20.474], [10.076, 0.63, 20.482], [6.069, 3.989, 19.019], [2.499, 9.394, 24.664], [8.922, 9.502, 20.438], [3.643, 7.644, 24.241], [7.42, 0.644, 22.838], [4.89, 4.151, 22.654], [2.17, 0.644, 22.851], [3.146, 4.559, 19.63], [1.058, 2.394, 23.133], [6.102, 2.317, 20.978], [6.763, 9.742, 14.219], [5.716, 5.887, 20.89], [10.19, 9.39, 24.604], [8.894, 7.64, 24.231], [9.963, 4.139, 20.527], [7.747, 2.391, 24.653], [4.852, 0.486, 20.533], [4.842, 7.819, 20.582], [1.057, 9.393, 23.133], [1.809, 6.006, 18.952], [7.42, 4.144, 22.839], [2.66, 0.874, 12.348], [0.831, 9.359, 21.044], [1.365, 0.659, 19.227], [7.417, 7.642, 22.846], [3.643, 4.144, 24.24], [10.189, 5.891, 24.601], [8.893, 4.141, 24.229], [0.728, 4.178, 18.866], [3.151, 7.322, 19.699], [4.94, 5.895, 24.616], [3.481, 9.499, 21.038], [2.497, 5.894, 24.66], [4.772, 3.944, 20.555], [4.081, 9.825, 18.696], [8.69, 7.208, 18.614], [4.942, 9.396, 24.61], [6.303, 5.892, 23.137], [7.324, 5.808, 19.049], [7.928, 9.446, 17.551], [7.497, 1.098, 14.72], [5.092, 0.121, 13.538], [10.443, 3.234, 13.494], [9.16, 0.394, 16.712], [8.694, 9.25, 15.068], [5.314, 2.664, 15.437], [6.264, 0.625, 19.004], [2.237, 2.791, 14.703], [8.399, 1.16, 11.072], [9.392, 2.503, 11.893], [8.579, 5.932, 20.751], [0.515, 8.272, 12.761], [7.269, 5.808, 17.053], [8.306, 7.529, 16.227], [6.472, 8.171, 15.797], [0.8, 1.68, 14.413], [1.107, 9.914, 12.341], [10.254, 0.96, 12.856], [3.615, 3.219, 15.831], [0.746, 7.8, 19.032], [3.662, 2.157, 20.316], [5.617, 5.11, 12.655], [1.257, 4.531, 13.361], [10.56, 9.769, 17.049], [7.584, 9.578, 12.468], [6.271, 6.734, 10.651]]}, "run_times": ["melt and quench of 2 cells with the learned potential PET-MAD, 64 runs (172 atoms): 2,239 to 7,518 s each on 4 vCPUs (AMD EPYC, Intel Xeon).", "r²SCAN relaxation, 127 runs (172 atoms): 419 to 7,161 s each on 16 vCPUs (AMD EPYC, Intel Xeon).", "HSE06 single point, 3 runs (172 atoms): 728 to 854 s each on 16 vCPUs (AMD EPYC)."]}